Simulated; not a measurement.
{"formula": "TiNiAs", "space_group": "P-62m", "property": "Bader charges", "method": {"name": "r²SCAN, with Bader's analysis of the density", "program": "our DFT code", "known_error": "In our tests on over 100 crystals, our DFT code's and VASP's mean charges of an element differed by 0.01 e in the median, and by about 0.3 e at most, in perchlorates, where our DFT code's match a calculation with all the electrons."}, "notes": ["Sites are numbered by element in the order of the structure's list, and are given only where an element's atoms differ by 0.05 e or more.", "A Bader charge is not an oxidation state: in a salt it's usually smaller, and in an alloy it also counts how the atoms share the space.", "Our own script averages the atoms' charges, and gives any maximum of the density on a bond between two like atoms of a non-metal or metalloid to those atoms.", "Electrons between the atoms, as in an electride, count as an atom's unless the density has a maximum there.", "The remaining notes are on the crystal's structure and ground state.", "r²SCAN can give a metal moments that are too large, or that the real one lacks, and can choose the wrong order."], "caution": "The crystal's structure or ground state is in some doubt; see the notes after the results.", "values": {"mean_charges_e": {"Ti": 1.37, "Ni": -0.23, "As": -1.14}, "charges_of_unlike_sites_e": {"As1": -0.9, "As2": -1.26}, "mean_basin_volumes_Å3": {"Ti": 10.3, "Ni": 12.4, "As": 18.5}}, "structure": {"cell": {"a": 6.173, "c": 3.737}, "sites": [["Ti", "3f", 0.417, 0, 0], ["Ni", "3g", 0.7494, 0, 0.5], ["As", "1a", 0, 0, 0], ["As", "2d", "1/3", "2/3", 0.5]], "relaxed_in": "r²SCAN", "starting_structure": "a calculated one from the Open Quantum Materials Database"}, "ground_state": {"method": "r²SCAN", "program": "our DFT code", "energy_above_hull_meV_per_atom": 22, "magnetic_order": "antiferromagnetic"}, "notes_on_the_results": {"notes": ["The remaining notes are on the crystal's structure and ground state.", "The crystal lies 22 meV per atom above another structure of this formula, one from the Materials Project in space group Pnma.", "The ground state's bands, in r²SCAN, touch or overlap only slightly, and that functional can close a real gap."]}, "run_times": {"this_property": ["Our DFT code, r²SCAN single point with Bader charges (18 atoms, 448 k-points, spin-polarised): 43 s on 16 vCPUs (AMD EPYC)."]}}